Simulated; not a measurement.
{"material": "amorphous SiO₂/largely crystalline HfO₂ with an oxide layer of 50% La and 50% Th", "family": "dipole layers between amorphous silica and largely crystalline hafnia", "design": {"dopant": "Th", "codopant": "La", "share": 50}, "added_cations_1e14_per_cm2": {"La": 3.63, "Th": 3.63}, "method": "Learned potentials made this structure. NEP89 quenched the two films, and PET-MAD relaxed them, and then, with every mass set to 25 u, melted the middle of the stack at 5000 K, held it at 3200 K for 4.5 ps, cooled it to 1400 K in 9 ps and then to 100 K, and relaxed it. r²SCAN at 500 eV (PAW, Γ point, dipole correction) then relaxed it for up to 12 steps, towards 0.12 eV/Å. Atoms tagged 0 stayed where the potentials put them, and those tagged 2 moved as one body. The undoped stacks' and crystalline oxides' values were calculated beforehand in the DFT code, with the same PAW files. A threshold shift is the vacuum step of a blank, which is the same stack with a layer of HfO₂, less this stack's.", "check_against_measurements": "This method missed its check: for six elements, differences between mean shifts were 0.32 V off, where 0.25 was allowed and predicting no change gives 0.44. That supports a large change's direction, and not its size. The other quantities are unchecked. No measured shift was compared for Th.", "limits": "There is no silicon channel, gate metal or fixed charge, and the layer was put at the interface by hand. The potentials have no explicit long-range electrostatics. PET-MAD's energies favour large dipoles more than r²SCAN's do, so it probably exaggerates differences between layers. The slab's free faces can set its gap. The melt's height is fixed by an assumed volume for each oxide, which the added thickness mostly repeats.", "note": "This is one small glass. Its step scatters from glass to glass by 0.6 to 1.2 V, depending on the layer, so only the mean of many is a prediction. A state's shares are as the DFT code divides it among the atoms, and another division would give other shares.", "zero_of_the_shifts": "The blank only adds HfO₂ to HfO₂, which should shift nothing, yet its vacuum step lies 0.26 ± 0.05 V from that of the stack with no layer, for an unknown cause. So the zero of these shifts is unsure by about that much, and those from the blank were mostly more negative than the measured ones.", "threshold_shift_of_all_cells_V": {"mean": -0.472, "standard_error": 0.069, "cells": 128, "mean_from_the_stack_with_no_layer": -0.207}, "r2SCAN": {"vacuum_step_hafnia_less_silica_eV": -0.064, "slab_gap_eV": 3.686, "highest_filled_state_shares": {"Si": 0.0, "O": 0.95, "Hf": 0.05, "Th": 0.0, "La": 0.0}, "lowest_empty_state_shares": {"Si": 0.41, "O": 0.58, "Hf": 0.0, "Th": 0.0, "La": 0.01}, "threshold_shift_V": -0.897, "largest_force_left_eV_per_angstrom": 0.669, "dopants": {"La": {"effective_coordination_number": 5.53, "oxygen_bond_angstrom": 2.428, "share_of_its_oxygens_on_Si": 0.58, "share_of_its_oxygens_on_Hf": 0.26}, "Th": {"effective_coordination_number": 6.29, "oxygen_bond_angstrom": 2.374, "share_of_its_oxygens_on_Si": 0.25, "share_of_its_oxygens_on_Hf": 0.6}}, "Si_O_Si_bridges": 41, "oxygens_on_one_Si": 13, "O_O_bonds": 0}, "structure_from_the_learned_potentials": {"cell_angstrom": [10.5, 10.5, 30.0], "elements": "Si O Si O O Si Si O Si O O O O Si O Si O O O O Si O Si O O Si Si Si O O O O Si O O Si O O O Si O O O Si O Si O O O O O O O Si Si O O O O O O O Si Si Si O Si O O Si O O Hf Hf Hf Hf Hf O O O Hf Hf O Hf Hf O O O O O O Hf O O O O O O Hf Hf O Hf O O O O O O Hf O O O Hf O Hf O Hf Hf O O O O O Hf O Hf O O O O O Hf Hf O Hf Hf O O O O O O O O O O O O Th O Th O O O O O O La La Th O La O Th La O", "tags": "1111001010010000000001011110000101010010101000101011001100011111111100112221222221112211211212121111121211121212221211212212121212211221211121221111111111111111111111", "positions_angstrom": [[7.003, 4.784, 9.164], [7.013, 1.446, 12.925], [3.142, 1.016, 10.852], [9.563, 0.327, 12.608], [0.617, 8.298, 5.916], [5.634, 7.336, 8.597], [4.22, 4.771, 13.971], [6.863, 6.361, 9.046], [9.368, 9.364, 11.833], [8.092, 10.269, 7.992], [0.619, 5.64, 6.052], [4.831, 7.862, 9.875], [3.835, 1.949, 5.426], [0.667, 4.243, 6.882], [4.625, 6.351, 7.771], [8.202, 0.136, 6.398], [4.425, 3.103, 7.667], [7.179, 9.641, 5.586], [0.771, 4.534, 8.48], [8.822, 2.155, 8.627], [4.677, 1.736, 8.506], [6.809, 4.062, 10.494], [8.435, 2.931, 7.26], [2.184, 8.64, 10.033], [3.694, 8.218, 12.231], [2.064, 4.95, 11.91], [3.405, 1.734, 13.964], [1.352, 7.004, 6.512], [7.817, 1.752, 6.275], [5.42, 7.312, 5.424], [9.778, 3.491, 6.56], [10.09, 9.49, 10.344], [3.579, 0.453, 6.069], [8.011, 0.701, 10.591], [2.006, 3.444, 6.449], [3.694, 8.677, 10.711], [9.753, 10.49, 5.918], [1.272, 7.04, 8.146], [10.324, 8.172, 12.448], [5.799, 8.831, 5.991], [4.144, 10.239, 10.716], [2.869, 7.014, 5.964], [3.025, 1.467, 12.392], [7.788, 0.97, 9.041], [6.238, 1.427, 8.83], [0.658, 9.84, 6.414], [4.272, 3.138, 14.059], [2.009, 0.063, 5.859], [10.341, 6.421, 10.233], [0.725, 9.852, 8.023], [7.879, 8.923, 12.237], [1.613, 9.256, 18.736], [3.978, 0.544, 7.647], [3.627, 3.347, 6.272], [10.217, 6.629, 11.843], [1.678, 0.64, 10.23], [5.976, 8.555, 7.584], [4.214, 4.76, 5.673], [7.401, 4.099, 7.783], [1.124, 6.152, 12.562], [3.174, 5.479, 15.05], [3.876, 2.085, 9.886], [8.358, 1.344, 12.048], [1.071, 5.9, 9.301], [3.27, 5.484, 16.746], [7.144, 9.274, 18.596], [1.031, 9.76, 9.628], [8.87, 5.986, 12.381], [4.566, 9.791, 5.508], [4.319, 6.324, 6.168], [1.35, 3.618, 12.384], [2.225, 5.417, 10.34], [6.911, 4.333, 23.044], [9.499, 2.58, 24.142], [4.248, 9.582, 24.135], [0.286, 1.602, 19.813], [9.501, 9.58, 24.14], [8.352, 0.834, 24.568], [5.502, 6.081, 22.559], [2.78, 6.082, 22.755], [1.665, 4.333, 23.046], [4.781, 6.034, 20.655], [9.519, 7.026, 19.887], [7.406, 2.694, 20.082], [9.498, 6.079, 24.142], [5.542, 4.336, 24.519], [8.169, 4.581, 18.895], [6.752, 4.453, 21.009], [0.292, 7.835, 24.508], [4.262, 7.961, 20.646], [3.631, 4.442, 20.757], [1.665, 7.833, 23.038], [2.087, 2.632, 19.201], [8.35, 4.333, 24.57], [1.55, 8.098, 20.95], [0.291, 4.328, 24.516], [4.62, 6.224, 17.092], [3.614, 1.392, 17.148], [2.943, 9.43, 20.225], [1.854, 2.512, 17.071], [2.373, 9.271, 15.99], [6.914, 7.828, 23.04], [0.493, 3.681, 16.172], [2.778, 2.585, 22.758], [6.947, 0.81, 20.835], [4.322, 0.428, 20.47], [2.075, 1.938, 14.902], [0.253, 2.575, 22.56], [3.65, 2.435, 20.444], [8.032, 6.079, 22.748], [6.952, 7.855, 20.983], [5.499, 2.591, 22.559], [6.915, 0.833, 23.04], [2.778, 9.584, 22.747], [10.414, 8.736, 19.905], [5.541, 0.834, 24.507], [5.513, 2.319, 17.289], [5.993, 9.574, 20.227], [8.352, 7.826, 24.568], [9.568, 0.013, 19.744], [8.027, 2.585, 22.754], [3.101, 7.837, 24.565], [0.535, 7.543, 15.196], [4.248, 2.584, 24.145], [9.063, 1.659, 15.576], [1.662, 0.833, 23.041], [1.802, 0.714, 20.914], [3.101, 0.831, 24.566], [2.034, 6.361, 17.31], [0.25, 9.584, 22.555], [5.542, 7.833, 24.511], [1.135, 8.109, 17.021], [4.159, 10.035, 16.582], [3.101, 4.336, 24.576], [4.25, 6.083, 24.144], [7.89, 6.053, 20.222], [5.501, 9.579, 22.552], [6.126, 6.297, 19.203], [3.339, 3.935, 17.141], [9.345, 2.78, 20.273], [0.257, 6.078, 22.561], [7.509, 2.032, 18.142], [0.292, 0.828, 24.514], [8.024, 9.58, 22.758], [6.059, 0.513, 16.521], [4.986, 8.53, 15.435], [8.938, 4.368, 14.516], [9.871, 8.677, 17.737], [8.548, 0.092, 17.229], [5.276, 2.725, 19.286], [6.344, 7.541, 17.15], [9.062, 2.78, 12.142], [4.496, 9.287, 18.436], [4.238, 0.468, 14.482], [7.786, 8.952, 15.581], [0.226, 1.463, 17.805], [3.531, 5.171, 12.545], [7.23, 4.123, 12.939], [6.361, 9.888, 13.93], [10.492, 2.734, 14.058], [6.451, 3.556, 16.154], [2.676, 7.757, 14.116], [7.98, 6.189, 16.489], [8.575, 3.898, 16.787], [8.936, 7.054, 14.613], [5.657, 5.442, 13.988]]}, "structure_after_r2SCAN": {"cell_angstrom": [10.5, 10.5, 30.0], "elements": "Si O Si O O Si Si O Si O O O O Si O Si O O O O Si O Si O O Si Si Si O O O O Si O O Si O O O Si O O O Si O Si O O O O O O O Si Si O O O O O O O Si Si Si O Si O O Si O O Hf Hf Hf Hf Hf O O O Hf Hf O Hf Hf O O O O O O Hf O O O O O O Hf Hf O Hf O O O O O O Hf O O O Hf O Hf O Hf Hf O O O O O Hf O Hf O O O O O Hf Hf O Hf Hf O O O O O O O O O O O O Th O Th O O O O O O La La Th O La O Th La O", "tags": "1111001010010000000001011110000101010010101000101011001100011111111100112221222221112211211212121111121211121212221211212212121212211221211121221111111111111111111111", "positions_angstrom": [[7.126, 4.8, 9.211], [7.43, 1.567, 12.934], [3.201, 0.912, 10.836], [9.775, 0.242, 12.519], [0.617, 8.298, 5.916], [5.634, 7.336, 8.597], [4.452, 4.466, 13.752], [6.863, 6.361, 9.046], [9.511, 9.267, 11.77], [8.092, 10.269, 7.992], [0.619, 5.64, 6.052], [4.847, 7.796, 9.889], [3.835, 1.949, 5.426], [0.667, 4.243, 6.882], [4.625, 6.351, 7.771], [8.202, 0.136, 6.398], [4.425, 3.103, 7.667], [7.179, 9.641, 5.586], [0.771, 4.534, 8.48], [8.822, 2.155, 8.627], [4.677, 1.736, 8.506], [7.108, 4.109, 10.57], [8.435, 2.931, 7.26], [2.22, 8.587, 9.942], [3.596, 8.125, 12.178], [2.191, 4.887, 11.83], [3.902, 1.405, 13.863], [1.352, 7.004, 6.512], [7.817, 1.752, 6.275], [5.42, 7.312, 5.424], [9.778, 3.491, 6.56], [10.143, 9.412, 10.268], [3.579, 0.453, 6.069], [8.103, 0.706, 10.568], [2.006, 3.444, 6.449], [3.692, 8.61, 10.685], [9.753, 10.49, 5.918], [1.272, 7.04, 8.146], [10.476, 8.081, 12.369], [5.799, 8.831, 5.991], [4.184, 10.151, 10.599], [2.869, 7.014, 5.964], [3.111, 1.131, 12.436], [7.788, 0.97, 9.041], [6.238, 1.427, 8.83], [0.658, 9.84, 6.414], [4.682, 2.861, 13.687], [2.009, 0.063, 5.859], [10.319, 6.34, 10.209], [0.725, 9.852, 8.023], [8.014, 8.922, 12.144], [2.449, 8.91, 18.672], [3.978, 0.544, 7.647], [3.627, 3.347, 6.272], [10.264, 6.53, 11.817], [1.714, 0.589, 10.236], [5.976, 8.555, 7.584], [4.214, 4.76, 5.673], [7.401, 4.099, 7.783], [1.086, 5.88, 12.524], [3.508, 4.946, 15.011], [3.904, 2.042, 9.912], [8.671, 1.378, 11.93], [1.091, 5.894, 9.293], [3.915, 5.111, 16.629], [7.93, 8.905, 18.443], [1.085, 9.716, 9.602], [8.961, 5.995, 12.546], [4.566, 9.791, 5.508], [4.319, 6.324, 6.168], [1.735, 3.411, 12.185], [2.295, 5.467, 10.29], [7.705, 3.941, 22.905], [10.292, 2.188, 24.003], [5.042, 9.19, 23.996], [1.067, 1.252, 19.729], [10.294, 9.187, 24.001], [9.145, 0.441, 24.429], [6.296, 5.688, 22.42], [3.574, 5.69, 22.616], [2.458, 3.941, 22.907], [5.54, 5.639, 20.536], [10.252, 6.694, 19.831], [8.138, 2.334, 19.928], [10.291, 5.686, 24.003], [6.336, 3.943, 24.38], [8.92, 4.251, 18.77], [7.505, 4.098, 20.872], [1.086, 7.443, 24.369], [5.033, 7.554, 20.549], [4.367, 4.065, 20.686], [2.458, 7.441, 22.9], [2.812, 2.331, 19.126], [9.144, 3.941, 24.431], [2.342, 7.689, 20.833], [1.085, 3.936, 24.377], [5.142, 6.13, 16.629], [4.325, 1.111, 17.104], [3.75, 9.058, 20.171], [2.551, 2.235, 16.994], [3.278, 8.913, 16.011], [7.707, 7.436, 22.901], [1.154, 3.379, 16.159], [3.571, 2.193, 22.62], [7.744, 0.432, 20.679], [5.11, 0.071, 20.384], [2.667, 1.632, 14.915], [1.047, 2.183, 22.421], [4.424, 2.054, 20.328], [8.826, 5.686, 22.609], [7.692, 7.453, 20.829], [6.293, 2.199, 22.42], [7.709, 0.44, 22.902], [3.571, 9.191, 22.608], [11.232, 8.347, 19.811], [6.334, 0.442, 24.368], [6.182, 2.158, 17.16], [6.779, 9.208, 20.099], [9.145, 7.433, 24.429], [10.39, -0.378, 19.616], [8.821, 2.192, 22.615], [3.895, 7.444, 24.426], [1.625, 7.186, 15.128], [5.042, 2.192, 24.006], [9.723, 1.296, 15.435], [2.456, 0.44, 22.902], [2.593, 0.35, 20.8], [3.895, 0.439, 24.427], [2.719, 5.858, 17.424], [1.044, 9.192, 22.416], [6.336, 7.441, 24.372], [2.053, 7.7, 16.995], [4.95, 9.806, 16.596], [3.894, 3.944, 24.437], [5.044, 5.691, 24.005], [8.627, 5.686, 20.073], [6.294, 9.186, 22.413], [6.813, 5.92, 18.998], [4.242, 3.597, 17.082], [10.083, 2.397, 20.104], [1.051, 5.686, 22.422], [8.234, 1.762, 17.978], [1.085, 0.436, 24.375], [8.818, 9.188, 22.619], [6.758, 0.349, 16.422], [5.888, 8.408, 15.36], [9.692, 4.062, 14.429], [10.75, 8.247, 17.584], [9.404, -0.268, 17.203], [6.02, 2.405, 19.186], [7.076, 7.186, 17.01], [9.504, 2.727, 11.99], [5.312, 8.955, 18.38], [4.87, 0.228, 14.333], [8.681, 8.697, 15.601], [0.99, 1.106, 17.708], [3.653, 5.13, 12.482], [7.661, 4.038, 13.155], [7.224, 10.002, 14.093], [11.059, 2.388, 13.868], [7.164, 3.307, 15.93], [3.93, 7.435, 14.198], [8.701, 5.842, 16.365], [9.332, 3.558, 16.686], [9.976, 6.812, 14.744], [5.8, 5.317, 13.779]]}, "run_times": ["melt and quench of 2 cells with the learned potential PET-MAD, 64 runs (166 atoms): 2,621 to 6,286 s each on 4 vCPUs (AMD EPYC, Intel Xeon).", "r²SCAN relaxation, 128 runs (166 atoms): 142 to 2,035 s each on 16 vCPUs (AMD EPYC, Intel Xeon).", "HSE06 single point, 4 runs (166 atoms): 445 to 639 s each on 16 vCPUs (AMD EPYC)."]}